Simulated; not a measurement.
{"property": "migration barrier of a dopant or an impurity", "host": "GeO2", "host_structure": "α-quartz", "guest": "Pt", "defect": "interstitial Pt", "charge": 0, "unpaired_electrons": 0, "choice_of_charge": "A rough first look in r²SCAN tried the charges +2, +1 and 0. This one was taken as the lowest of those over part of the gap. It needn't be the stable one at a given Fermi level.", "definition": "The highest point of the lowest path that was found on which the guest can travel without end in at least one direction, counted from the defect's lowest form (a form is a relaxed local minimum), at a fixed charge and spin. As for diffusion in equilibrium, the path needn't pass through that form, though a guest that starts there has to get out of it first. The guest may take a host atom's site while that atom stays beside it (within 3.3 Å for the lowest form, unless the path has a lower one, and about 4.7 Å on the way, or 0.3 Å more in the larger cell). It leaves out the energy to form the defect, and any trapping at others.", "method": "Plane-wave PAW DFT in our DFT code, on the host's r²SCAN lattice, with the supercell fixed and all atoms free. Forms were relaxed from many starts and joined by climbing-image elastic bands, in r²SCAN at 420 eV, in 72 sites with one mean-value k-point. The search then went on from its low forms and hops in 243 sites with the Γ point. In all it took 148 relaxations and 113 bands in r²SCAN. r²SCAN's barrier is from single points on the deciding structures, at 520 eV with one mean-value k-point. HSE06's adds to each of those the change from r²SCAN to HSE06 in the 72-site cell, where both relaxed the forms and the bands. HSE06 had no search of its own. The barrier has no spin polarisation. Single points at 420 eV, with the searches' k-points, then tested the lowest form and the highest saddle against r²SCAN's triplet and, if that lay under 2.5 eV above, against a start with opposite spins. Warnings about magnetism can come from those. There is no zero-point, thermal, spin–orbit or added dispersion term.", "known_errors": "Against measured barriers of interstitials, r²SCAN missed 13 in covalent semiconductors, mostly silicon, by 0.11 eV on average (at worst 0.75 too low); 5 of H, Li and He in TiO₂, SnO₂ and In₂O₃ by 0.42 eV on average (at worst 1.15 too low); and 10 loosely measured ones, most in nitrides, by 0.43 eV on average (at worst 1.15 too low). HSE06 did about as well. None was of a halogen or in HfO₂, ZrO₂ or Al₂O₃, and a measured barrier can include trapping or be along a harder direction. The search can miss a lower form or path. A second one, with other random starts and twice the effort, moved 3 of 97 barriers by over 0.1 eV. VASP, on the same structures, came within 0.02 eV of 18 r²SCAN barriers of closed-shell defects in hosts with a gap, on average, and 0.11 at worst.", "migration_barrier_eV": {"r2SCAN": 0.71, "HSE06": 0.72}, "r2SCAN_barrier_is_for_travel": "along [0 0 1]", "directions": {"about": "These are r²SCAN's as relaxed, and those by extent count from form A. Directions and planes are in the conventional cell, and stand for their equivalents, which together may span more dimensions than one path does. All but the lowest had a lighter search, and so are upper bounds.", "r2SCAN_barriers_by_extent_of_travel_eV": {"along [0 0 1]": 0.71, "in all three dimensions": 1.17}}, "path": {"about": "Structures and energies here are r²SCAN's as relaxed, before the final single points, and energies count from form A. A letter stands for all of a form's copies by symmetry, and a hop may be taken either way. Up to five of the lowest forms are listed, with those on the path. Other atoms than those named may lie well off their sites.", "forms": {"A": {"r2SCAN_energy_eV": 0.0, "is": "Pt between the sites. Nearest to the guest are 2 O at 2.02 to 2.09 Å and 2 Ge at 2.41 to 2.48 Å."}, "B": {"r2SCAN_energy_eV": 0.21, "is": "Pt between the sites, with a displaced O atom 1.9 Å from it. Nearest to the guest are 2 O at 1.93 to 2.12 Å and 1 Ge at 2.27 Å."}, "C": {"r2SCAN_energy_eV": 0.37, "is": "Pt between the sites. Nearest to the guest are 2 O at 2.00 Å and 2 Ge at 2.43 to 2.48 Å."}, "D": {"r2SCAN_energy_eV": 0.43, "is": "Pt between the sites. Nearest to the guest are 2 O at 2.02 to 2.05 Å and 1 Ge at 2.28 Å."}, "E": {"r2SCAN_energy_eV": 0.46, "is": "Pt between the sites. Nearest to the guest are 2 O at 2.04 to 2.06 Å and 2 Ge at 2.34 to 2.42 Å."}, "F": {"r2SCAN_energy_eV": 0.58, "is": "Pt between the sites. Nearest to the guest are 2 O at 1.98 to 2.13 Å and 1 Ge at 2.35 Å."}}, "hops": [{"hop": 1, "between": ["A", "F"], "largest_moves": "Pt by 0.7 Å", "r2SCAN_energies_along_it_eV": [0.0, 0.02, 0.1, 0.71, 0.58], "is_the_highest": true}, {"hop": 2, "between": ["E", "F"], "largest_moves": "O by 0.9 Å, Pt by 0.8 Å and O by 0.7 Å", "r2SCAN_energies_along_it_eV": [0.46, 0.58, 0.7, 0.63, 0.58]}, {"hop": 3, "between": ["A", "E"], "largest_moves": "Pt by 1.1 Å", "r2SCAN_energies_along_it_eV": [0.0, 0.06, 0.67, 0.52, 0.46]}], "a_sequence_of_hops_that_repeats": [1, 2, 3], "at_the_highest_saddle": "Nearest to the guest are 1 O at 1.99 Å, 1 Ge at 2.33 Å and 1 O at 2.40 Å."}, "r2SCAN_as_relaxed_by_sites_in_the_supercell_eV": {"72": 0.78, "243": 0.71, "72, for the larger cell's form and saddle": 0.74}, "structures": {"about": "The cells are the host's r²SCAN ones. The atoms are those within 4.5 Å of the guest, in Å from it, as r²SCAN relaxed them. The saddle needn't lie beside the lowest form.", "space_group": "P3_121 (152)", "conventional_cell_ang": [[4.986, 0.0, 0.0], [-2.493, 4.318, 0.0], [0.0, 0.0, 5.677]], "supercell_ang": [[-7.48, 12.955, 0.0], [-7.48, -12.955, 0.0], [0.0, 8.637, 17.032]], "lowest_form": ["Pt 0.00 0.00 0.00", "O 0.05 1.94 -0.57", "O -0.17 -2.03 0.47", "Ge 0.85 1.92 1.18", "Ge -1.75 1.56 -0.82", "O -2.58 0.07 -1.33", "O 0.72 -1.79 -2.24", "O -2.42 -0.82 1.63", "O 2.75 0.00 -1.34", "Ge 0.81 -2.83 -0.84", "O 0.84 1.12 2.78", "O 2.59 -0.80 1.64", "Ge -1.83 -2.36 1.10", "Ge 1.70 -0.39 -2.69", "O 0.60 0.86 -3.22", "O 2.51 2.20 0.66", "O -2.56 2.23 0.59", "Ge 1.71 -0.35 3.10", "Ge 3.29 1.57 -0.77", "O 0.21 3.50 1.66", "O 2.39 -3.05 -0.19", "O 0.63 -1.66 3.53", "O -1.99 2.63 -2.21", "O -2.62 -3.00 -0.31", "Ge 3.26 -2.33 1.16", "Ge -3.46 -0.39 -2.75"], "highest_saddle": ["Pt 0.00 0.00 0.00", "O -0.09 1.96 0.33", "Ge -1.90 1.31 -0.33", "O 0.49 -1.80 -1.52", "O -0.27 -2.34 1.06", "Ge 1.47 -0.40 -2.10", "O 2.66 -0.06 -0.82", "Ge 0.84 2.17 1.80", "O 0.45 0.82 -2.80", "O -2.98 -0.04 -0.76", "Ge 0.65 -3.05 -0.27", "O 0.54 0.96 3.04", "O 2.39 -0.89 2.05", "O -2.46 -0.90 2.11", "Ge -1.95 -2.47 1.57", "O 2.49 2.18 1.22", "Ge 3.18 1.52 -0.26", "O -2.69 2.08 1.06", "O -2.02 2.44 -1.68", "Ge 1.50 -0.42 3.50", "O 2.28 -3.21 0.28", "O -2.78 -3.07 0.16", "O 2.92 2.57 -1.63", "Ge 3.10 -2.43 1.63", "O 2.44 -0.88 -3.49", "Ge -3.71 -0.49 -2.25", "O 0.43 -1.70 4.01", "O -0.09 4.33 -0.79", "O 0.31 3.71 2.40", "O -2.56 -0.86 -3.52", "Ge -1.05 3.80 -2.15"]}, "warnings_in_any_run_including_those_set_aside": {"cutoff_below_recommended": "The cutoff of 420 eV is below the recommended 500 eV.", "changed_orbitals": "An atom's p, d or f electrons moved to other orbitals or atoms between two SCF runs.", "neb_electronic_states": "The barrier may be based on energies from two different electronic states.", "neb_end_point": "The last end point is at least 0.669 eV higher than another geometry on the same side of the energy maximum, so the barrier from this end point is underestimated.", "barrier_in_doubt": "The path is highest at an end point, so it has no barrier, to the accuracy of force_tolerance.", "lost_moment": "An atom or the cell lost its initial magnetic moment."}, "run_times": ["a first look at one charge, with several r²SCAN relaxations side by side, in our DFT code (73 atoms): 297 s on 16 vCPUs (AMD EPYC).", "a stretch of the search, which is many r²SCAN relaxations and elastic bands, in our DFT code, 3 runs (73 to 244 atoms): 977 to 6,122 s each on 16 vCPUs (AMD EPYC).", "r²SCAN single point, in our DFT code, 2 runs (73 atoms): 15 to 18 s each on 16 vCPUs (AMD EPYC).", "r²SCAN single point, at the higher cutoff and on the finer mesh, in our DFT code, 4 runs (244 atoms): 69 to 87 s each on 16 vCPUs (AMD EPYC).", "relaxations in r²SCAN and then in HSE06, in our DFT code (73 atoms): 85 s on 16 vCPUs (AMD EPYC).", "elastic bands in r²SCAN and then in HSE06, with their ends' relaxations, in our DFT code, 3 runs (73 atoms): 247 to 327 s each on 16 vCPUs (AMD EPYC).", "HSE06 single point, in our DFT code (73 atoms): 54 s on 16 vCPUs (AMD EPYC).", "r²SCAN single points that test a closed shell against spin-polarised states, in our DFT code (244 atoms): 274 s on 16 vCPUs (AMD EPYC).", "r²SCAN and HSE06 single points that test a closed shell against spin-polarised states, in our DFT code, 2 runs (73 atoms): 149 to 167 s each on 16 vCPUs (AMD EPYC)."]}